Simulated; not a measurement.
{"formula": "MnRuAl12", "space_group": "Amm2", "property": "Mössbauer parameters", "of": {"nucleus": "99Ru"}, "method": {"name": "r²SCAN", "program": "dft", "known_error": "In our tests its isomer shifts missed 11 measured ones by 0.06 mm/s on average, of a range of 1.9."}, "notes": ["The parameters are for atoms at rest. Velocities are for the γ ray of 89.4 keV. The coupling is eQVzz, for the excited level's tabulated quadrupole moment Q of +231 mb (Stone, IAEA, INDC(NDS)-0833, 2021).", "The hyperfine field rests on the calculated magnetic order, leaves out its orbital and dipolar parts, which can be as large, and isn't given as a value. In our tests on two oxides, with parallel spins, it was 0.9 and 2.9 times the measured one.", "The isomer shift is against Ru metal, from the density at the nucleus by a straight line that is fitted to the measured shifts of 11 sites. Four of those are complex ions, which we calculated in salts of our own choice. We haven't compared this nucleus's calculated couplings with measured ones.", "The gradients are those of the magnetic state, whose order, uneven filling of the orbitals or slight distortion can give a site a gradient or an asymmetry that the structure's symmetry forbids.", "The remaining notes are on the crystal's structure and ground state.", "r²SCAN can give a metal moments that are too large, or that the real one lacks, and can choose the wrong order."], "structure": {"cell": {"a": 8.844, "b": 7.482, "c": 6.467}, "sites": [["Mn", "2a", 0, 0, 0], ["Ru", "2b", 0.5, 0, 0.0763], ["Al", "4c", 0.1485, 0, 0.6827], ["Al", "4c", 0.3468, 0, 0.398], ["Al", "4d", 0, 0.1822, 0.3271], ["Al", "4e", 0.5, 0.1816, 0.7414], ["Al", "8f", 0.2461, 0.1771, 0.0366]], "relaxed_in": "r²SCAN", "starting_structure": "a guess, made by putting other elements into another crystal's structure, and relaxing or resizing it with learned potentials"}, "values": {"sites": {"Ru": {"isomer_shift_mm_per_s": -0.26, "quadrupole_coupling_mm_per_s": 0.17, "Vzz_1e21_V_per_m2": 2.14, "asymmetry": 0.06, "Vzz_axis": "along b", "contact_hyperfine_field_T": null}}}, "ground_state": {"method": "r²SCAN", "program": "dft", "energy_above_hull_meV_per_atom": 7, "magnetic_order": "antiferromagnetic"}, "notes_on_the_results": {"notes": ["At Ru the calculation gives a contact hyperfine field of size 3.7 T.", "By Löwdin's projections, Ru's d orbitals hold 7.73 electrons, and dxy + dx²−y² − (dxz + dyz)/2 − dz² is +0.03, with z along the axis of Vzz. These counts move charge from anions to cations, so they compare only between sites with like neighbours, and to about 0.03 electron. A positive imbalance makes Vzz more positive, but uneven p orbitals, which aren't counted, often outweigh it."]}, "run_times": {"this_property": ["r²SCAN single point with electric field gradients, 6 runs (28 atoms, spin-polarised): from 1.7 min (144 k-points) to 5.5 min (256 k-points) on 16 vCPUs (AMD EPYC), summing to 21 min.", "r²SCAN single point, 2 runs (28 atoms, 224 k-points, spin-polarised): 2.6 to 4.7 min each on 16 vCPUs (AMD EPYC).", "Together these used 7.6 vCPU-hours."]}}